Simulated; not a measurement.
{"formula": "Na5AuSb2", "space_group": "R-3m", "property": "Bader charges", "method": {"name": "r²SCAN+rVV10, with Bader's analysis of the density", "program": "our DFT code", "known_error": "In our tests on over 100 crystals, our DFT code's and VASP's mean charges of an element differed by 0.01 e in the median, and by about 0.3 e at most, in perchlorates, where our DFT code's match a calculation with all the electrons."}, "notes": ["A Bader charge is not an oxidation state: in a salt it's usually smaller, and in an alloy it also counts how the atoms share the space.", "Our own script averages the atoms' charges, and gives any maximum of the density on a bond between two like atoms of a non-metal or metalloid to those atoms.", "The values leave out spin–orbit coupling.", "The remaining notes are on the crystal's structure and ground state.", "Without spin–orbit coupling, a narrow gap in r²SCAN+rVV10 of a compound of Sb, Te, Hg or Tl can be too wide as well as too narrow.", "With spin–orbit coupling a gap in r²SCAN+rVV10 is usually too narrow, so it needn't be nearer the real one than the gap without."], "values": {"mean_charges_e": {"Na": 0.8, "Au": -1.0, "Sb": -1.51}, "mean_basin_volumes_Å3": {"Na": 11.1, "Au": 44.7, "Sb": 57.3}}, "structure": {"cell": {"a": 5.249, "c": 26.983}, "sites": [["Na", "3a", 0, 0, 0], ["Na", "6c", 0, 0, 0.1248], ["Na", "6c", 0, 0, 0.2815], ["Au", "3b", 0, 0, 0.5], ["Sb", "6c", 0, 0, 0.4028]], "relaxed_in": "r²SCAN+rVV10", "starting_structure": "a calculated one from the Open Quantum Materials Database"}, "ground_state": {"method": "r²SCAN+rVV10", "program": "our DFT code", "energy_above_hull_meV_per_atom": 11, "magnetic_order": "none"}, "run_times": {"this_property": ["Our DFT code, r²SCAN+rVV10 single point with Bader charges (8 atoms, 196 k-points): 29 s on 4 vCPUs (Intel Xeon)."]}}